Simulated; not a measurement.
{"material": "amorphous Co₆₆B₂₀P₁₄", "nominal_atomic_percent": {"B": 20.0, "Co": 66.0, "P": 14.0}, "how_its_cells_were_made": "The learned potential PET-OMat-S 1.0 cooled 4 melts of about 100 atoms (starting temperature 2300 to 2500 K) at 64 to 68 K/ps, with its pressure corrected to DFT's, to 45% of their starting temperature, and then to 300 K in a few ps. VASP, in r²SCAN at one k-point, with collinear spin from a ferromagnetic start, then relaxed each glass's atoms and volume at 0 K. So fast a quench leaves more disorder than a real glass has, and the composition may really crystallise or unmix.", "cell": "Number 1 of 4. One cell's values scatter about the glass's.", "atoms_in_the_cell": {"B": 20, "Co": 66, "P": 14}, "structure": {"method": "A learned potential's quench, relaxed in r²SCAN by VASP.", "cubic_cell_side_angstrom": 9.929, "positions_angstrom": {"B": [[5.39, 2.79, 2.31], [2.65, 5.55, 6.39], [0.64, 8.69, 1.31], [4.95, 7.78, 7.39], [1.59, 7.96, 7.8], [2.47, 0.89, 8.2], [5.43, 6.4, 8.39], [8.22, 4.62, 3.13], [5.39, 1.56, 0.94], [2.67, 7.88, 9.25], [3.02, 6.38, 2.36], [2.96, 2.2, 5.09], [9.14, 1.61, 3.96], [9.43, 2.3, 9.4], [9.64, 5.5, 0.72], [6.88, 7.81, 2.16], [7.13, 5.99, 2.37], [5.79, 5.23, 1.32], [0.63, 5.12, 9.22], [4.85, 7.18, 4.47]], "Co": [[2.44, 7.55, 5.87], [3.85, 0.34, 0.02], [3.78, 2.46, 8.43], [5.34, 3.53, 0.42], [9.8, 0.85, 0.82], [6.81, 5.43, 7.05], [0.79, 6.07, 7.31], [7.18, 8.11, 5.88], [4.67, 8.77, 5.73], [1.97, 0.09, 2.17], [6.89, 7.8, 8.17], [9.26, 6.0, 4.28], [6.71, 6.31, 4.42], [6.53, 0.35, 6.92], [4.04, 1.18, 6.46], [6.03, 1.06, 2.81], [7.95, 2.62, 2.58], [4.67, 7.9, 9.51], [4.82, 4.57, 8.14], [5.88, 2.82, 6.76], [9.55, 2.05, 5.93], [4.83, 2.67, 4.28], [9.68, 8.27, 5.32], [3.26, 6.58, 7.99], [1.24, 1.36, 4.33], [4.67, 6.21, 6.12], [5.91, 1.69, 8.9], [3.4, 9.09, 7.77], [4.13, 5.79, 0.26], [7.7, 2.28, 0.33], [1.87, 2.23, 6.79], [7.49, 2.93, 4.86], [8.87, 4.34, 6.2], [8.83, 7.12, 1.83], [0.2, 1.02, 8.15], [6.13, 9.37, 1.03], [2.4, 3.43, 3.67], [5.09, 6.71, 2.46], [0.04, 3.52, 0.93], [1.09, 7.4, 3.02], [6.24, 4.34, 3.1], [3.67, 3.8, 6.14], [8.0, 2.31, 7.74], [5.91, 8.7, 3.63], [7.92, 0.04, 9.09], [6.68, 6.84, 0.47], [7.79, 4.69, 1.01], [2.34, 4.39, 8.26], [2.69, 7.93, 1.2], [3.63, 0.53, 4.05], [1.42, 9.75, 6.55], [3.56, 2.05, 1.83], [9.51, 8.3, 7.79], [1.44, 9.41, 9.41], [1.78, 5.36, 1.09], [8.63, 5.78, 8.77], [1.81, 1.96, 9.86], [3.4, 8.09, 3.57], [0.2, 3.55, 8.02], [7.86, 0.31, 4.69], [9.61, 9.55, 3.01], [3.92, 4.47, 2.29], [0.64, 7.15, 9.77], [3.07, 5.71, 4.3], [1.26, 4.22, 5.7], [9.83, 3.53, 3.76]], "P": [[5.69, 4.48, 5.26], [1.15, 5.22, 3.2], [7.89, 0.49, 1.77], [6.99, 4.01, 8.79], [8.52, 7.94, 9.73], [8.67, 0.09, 6.75], [1.2, 2.16, 2.23], [1.65, 9.14, 4.37], [3.1, 3.73, 0.33], [8.65, 6.55, 6.54], [5.61, 9.56, 8.69], [4.21, 9.52, 2.08], [5.72, 0.75, 4.98], [8.16, 8.11, 3.74]]}}, "density": {"method": "The volume that VASP's r²SCAN gave after the learned potential's quench.", "known_error": "Against 31 measured amorphous metals it was 3% high on average, and its root-mean-square error in a change was 9%.", "g_per_cm3": 7.7}}